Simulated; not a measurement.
{"material": "amorphous Sr₀.₆Si₀.₄O₁.₄ on Si", "family": "amorphous insulators on silicon, germanium and other cubic channels", "design": {"channel": "Si", "host": "Sr", "guest": "Si", "share": 0.4, "nitrogen": 0}, "what": "one cell of amorphous Sr₀.₆Si₀.₄O₁.₄", "formula": "Sr27O63Si18", "method": "Quenched from the melt with the learned potential PET-MAD, which also gave the vibrations, and relaxed with its cell in r²SCAN (our DFT code). The gap with vibrations is from one snapshot, so its difference from the gap at rest is noisy. A gap is at Γ. It passes over one filled level for every 20 anions, and up to as many empty ones that are spread over fewer than ten atoms. The optical permittivity is from r²SCAN in VASP.", "check_against_measurements": {"summary": "This method failed its check, against internal photoemission from one group on 12 channels and photoemission from seven groups on silicon. Between channels, a change in the insulator's conduction edge over the channel's valence edge was 0.68 eV off (root mean square), where 0.5 was allowed and predicting no change gives 0.70. A change of insulator was 0.69 eV off for electrons, against 0.64, and 0.87 for holes, against 0.92. Without silica, both were about twice as far off as predicting no change. Against internal photoemission, the conduction edges of insulators other than silica lay 0.5 eV too low on silicon, on average, and 0.5 eV too high on germanium. Barriers for holes were 0.7 eV too high on average, and Al₂O₃'s and HfO₂'s on silicon 0.9 to 2.3 eV too high. Nine of the alloy channels weren't compared, SiGe among them. The channel's gap, which the barrier for electrons subtracts, is unchecked, as are the density, the permittivity and the bonds.", "properties": {}}, "caveats": ["By our own rule, a cell is partly crystallised if its cations' strongest Bragg peak is over half a perfect crystal's. Glassy ones have 0.15 to 0.4 of it, and some lie between.", "The hybrid's gaps of these glasses can miss those of real films by about 2 eV either way. Silica's is 9.9 eV against a measured 8.9 (Afanas'ev and Stesmans, 2000)."], "quench_ps": 13.8, "partly_crystallised": false, "density_g_cm3": 3.798, "optical_permittivity_zz": 2.733, "gap_ev": {"r2scan": 3.901, "hse06": 4.921, "dielectric_dependent_pbe0": 6.705, "dielectric_dependent_pbe0_with_vibrations": 6.595}, "cations": {"Si": {"anions_around": 4.0, "median_bond_angstrom": 1.63}, "Sr": {"anions_around": 6.407, "median_bond_angstrom": 2.58}}, "largest_force_left_ev_angstrom": 0.039, "structure_from_learned_potential": {"lattice_angstrom": [[11.926, 0.0, 0.0], [0.0, 11.926, 0.0], [0.0, 0.0, 11.926]], "sites_fractional": [["Sr", 0.7339, 0.9574, 0.3526], ["Si", 0.5904, 0.3345, 0.2327], ["Sr", 0.4302, 0.3343, 0.022], ["O", 0.1372, 0.6025, 0.9199], ["Si", 0.8596, 0.7961, 0.5286], ["O", 0.5764, 0.3345, 0.3694], ["Si", 0.5933, 0.7842, 0.142], ["Sr", 0.1247, 0.2335, 0.684], ["O", 0.178, 0.0615, 0.9699], ["O", 0.4148, 0.5686, 0.3992], ["O", 0.091, 0.3204, 0.1721], ["Sr", 0.1352, 0.8947, 0.1644], ["O", 0.3237, 0.9993, 0.1298], ["O", 0.2684, 0.2877, 0.8504], ["O", 0.905, 0.3641, 0.3334], ["O", 0.3139, 0.6557, 0.6941], ["Sr", 0.0993, 0.677, 0.698], ["O", 0.9159, 0.3685, 0.6169], ["Si", 0.2888, 0.0896, 0.0388], ["Sr", 0.5166, 0.6207, 0.7191], ["Si", 0.8173, 0.4329, 0.2532], ["Si", 0.2453, 0.2065, 0.4073], ["O", 0.983, 0.7925, 0.4706], ["O", 0.9772, 0.0876, 0.6454], ["Sr", 0.315, 0.7043, 0.499], ["O", 0.9218, 0.1101, 0.885], ["O", 0.7997, 0.0778, 0.2074], ["Si", 0.7926, 0.6119, 0.7042], ["Sr", 0.0521, 0.2184, 0.9911], ["O", 0.1233, 0.6276, 0.4963], ["O", 0.7064, 0.0594, 0.856], ["O", 0.8648, 0.5063, 0.1466], ["O", 0.081, 0.8119, 0.9652], ["O", 0.8632, 0.9016, 0.8258], ["O", 0.1998, 0.6954, 0.114], ["Sr", 0.4091, 0.3921, 0.4721], ["O", 0.6334, 0.3039, 0.665], ["Sr", 0.666, 0.8739, 0.7473], ["O", 0.2718, 0.3045, 0.3087], ["Sr", 0.3965, 0.5964, 0.2017], ["Sr", 0.9817, 0.179, 0.2961], ["O", 0.7279, 0.6656, 0.8109], ["O", 0.0144, 0.6298, 0.3072], ["O", 0.709, 0.5513, 0.6177], ["O", 0.9776, 0.3356, 0.826], ["Sr", 0.6512, 0.5297, 0.0046], ["Sr", 0.2782, 0.4959, 0.8098], ["O", 0.605, 0.9153, 0.1751], ["O", 0.905, 0.87, 0.1917], ["O", 0.2747, 0.4342, 0.1298], ["O", 0.501, 0.792, 0.8473], ["Sr", 0.8226, 0.6892, 0.2511], ["Sr", 0.0758, 0.5296, 0.1309], ["O", 0.7265, 0.3413, 0.2014], ["O", 0.7545, 0.5161, 0.3416], ["O", 0.1909, 0.097, 0.3504], ["O", 0.5386, 0.2228, 0.1714], ["O", 0.7689, 0.7675, 0.4349], ["O", 0.389, 0.1226, 0.944], ["O", 0.6976, 0.7284, 0.0699], ["Sr", 0.1318, 0.9541, 0.4984], ["Si", 0.2257, 0.3193, 0.1804], ["O", 0.3584, 0.9052, 0.4972], ["O", 0.4492, 0.5913, 0.9357], ["Si", 0.4898, 0.8997, 0.5357], ["Sr", 0.8098, 0.224, 0.7484], ["Si", 0.3415, 0.1766, 0.8207], ["O", 0.8995, 0.54, 0.7579], ["O", 0.8302, 0.921, 0.5796], ["O", 0.101, 0.4593, 0.6879], ["O", 0.0026, 0.0598, 0.1285], ["O", 0.4595, 0.2169, 0.7592], ["O", 0.1644, 0.7994, 0.3568], ["Si", 0.9742, 0.4274, 0.7265], ["Sr", 0.6309, 0.0782, 0.0658], ["Si", 0.1787, 0.7166, 0.9812], ["Sr", 0.0709, 0.969, 0.8178], ["O", 0.4739, 0.7632, 0.0714], ["O", 0.8633, 0.7127, 0.6374], ["O", 0.1617, 0.274, 0.4909], ["Sr", 0.4052, 0.023, 0.312], ["O", 0.1486, 0.8639, 0.6739], ["O", 0.9329, 0.0403, 0.4313], ["O", 0.5802, 0.7078, 0.2523], ["O", 0.8171, 0.969, 0.0225], ["O", 0.5716, 0.3797, 0.8717], ["Si", 0.0728, 0.7093, 0.3995], ["Si", 0.5316, 0.3389, 0.7483], ["Si", 0.4339, 0.7271, 0.9447], ["Sr", 0.7464, 0.3705, 0.4994], ["O", 0.5583, 0.9729, 0.4418], ["O", 0.2714, 0.215, 0.1019], ["O", 0.2697, 0.0912, 0.7455], ["O", 0.3001, 0.765, 0.9291], ["O", 0.368, 0.1816, 0.4598], ["O", 0.5267, 0.7701, 0.5618], ["Si", 0.8811, 0.0528, 0.5552], ["Si", 0.8285, 0.0143, 0.8924], ["O", 0.4479, 0.4262, 0.6847], ["O", 0.7708, 0.1334, 0.56], ["Si", 0.8847, 0.9951, 0.1422], ["Sr", 0.8698, 0.763, 0.9655], ["Sr", 0.045, 0.4444, 0.4645], ["Sr", 0.3356, 0.8802, 0.7426], ["Sr", 0.5486, 0.1418, 0.5696], ["Sr", 0.609, 0.6306, 0.4307], ["O", 0.5091, 0.9661, 0.6545], ["O", 0.537, 0.4418, 0.1617]]}, "structure_after_r2scan": {"lattice_angstrom": [[11.82, 0.03, -0.288], [0.03, 12.104, 0.104], [-0.288, 0.104, 11.862]], "sites_fractional": [["Sr", 0.7288, 0.9638, 0.3521], ["Si", 0.5927, 0.3315, 0.2345], ["Sr", 0.4301, 0.3332, 0.0214], ["O", 0.1342, 0.6018, 0.916], ["Si", 0.8601, 0.7986, 0.5273], ["O", 0.5774, 0.3312, 0.3703], ["Si", 0.592, 0.7831, 0.1387], ["Sr", 0.1284, 0.2333, 0.6876], ["O", 0.1764, 0.0679, 0.9601], ["O", 0.4161, 0.5681, 0.399], ["O", 0.0888, 0.3191, 0.1665], ["Sr", 0.1348, 0.8873, 0.1621], ["O", 0.3179, 0.9984, 0.1311], ["O", 0.2794, 0.2879, 0.8482], ["O", 0.9169, 0.3719, 0.3314], ["O", 0.3145, 0.6554, 0.6929], ["Sr", 0.102, 0.6786, 0.6966], ["O", 0.9184, 0.3676, 0.617], ["Si", 0.2868, 0.0909, 0.0383], ["Sr", 0.5171, 0.6175, 0.7217], ["Si", 0.8186, 0.4378, 0.256], ["Si", 0.2466, 0.2116, 0.4131], ["O", 0.9804, 0.7903, 0.4666], ["O", 0.9789, 0.0905, 0.6507], ["Sr", 0.317, 0.7034, 0.4955], ["O", 0.9142, 0.1069, 0.8865], ["O", 0.8, 0.0754, 0.2041], ["Si", 0.7952, 0.6125, 0.7023], ["Sr", 0.0457, 0.2139, 0.9931], ["O", 0.1248, 0.6297, 0.4958], ["O", 0.6965, 0.0568, 0.8493], ["O", 0.8534, 0.5112, 0.1447], ["O", 0.0779, 0.8074, 0.9653], ["O", 0.8568, 0.9025, 0.8266], ["O", 0.2043, 0.6881, 0.1132], ["Sr", 0.4153, 0.3918, 0.474], ["O", 0.6339, 0.3078, 0.6668], ["Sr", 0.6616, 0.8664, 0.7467], ["O", 0.2722, 0.3046, 0.3097], ["Sr", 0.398, 0.5921, 0.1968], ["Sr", 0.9765, 0.1825, 0.2919], ["O", 0.7331, 0.6656, 0.8077], ["O", 0.0134, 0.6335, 0.301], ["O", 0.7081, 0.5528, 0.6155], ["O", 0.9819, 0.3353, 0.8286], ["Sr", 0.6562, 0.5272, 0.0149], ["Sr", 0.2795, 0.4952, 0.8107], ["O", 0.6073, 0.9108, 0.1734], ["O", 0.9073, 0.8687, 0.1937], ["O", 0.2743, 0.4292, 0.1253], ["O", 0.4979, 0.7866, 0.8455], ["Sr", 0.8179, 0.6933, 0.253], ["Sr", 0.0714, 0.5274, 0.1303], ["O", 0.7302, 0.3406, 0.21], ["O", 0.7576, 0.5173, 0.3449], ["O", 0.187, 0.105, 0.3576], ["O", 0.5425, 0.2215, 0.1713], ["O", 0.7632, 0.7745, 0.433], ["O", 0.3928, 0.1218, 0.9517], ["O", 0.6945, 0.7308, 0.0661], ["Sr", 0.1303, 0.954, 0.4937], ["Si", 0.225, 0.317, 0.178], ["O", 0.3536, 0.9048, 0.4928], ["O", 0.4474, 0.5903, 0.9383], ["Si", 0.4871, 0.9003, 0.5346], ["Sr", 0.8144, 0.2232, 0.7454], ["Si", 0.3507, 0.1767, 0.8226], ["O", 0.9036, 0.5385, 0.7557], ["O", 0.8384, 0.9221, 0.5774], ["O", 0.1035, 0.4599, 0.6905], ["O", 0.0028, 0.0556, 0.1297], ["O", 0.4708, 0.2164, 0.7689], ["O", 0.1609, 0.8009, 0.356], ["Si", 0.9776, 0.4269, 0.7278], ["Sr", 0.6221, 0.0737, 0.06], ["Si", 0.1771, 0.7123, 0.9797], ["Sr", 0.0622, 0.9655, 0.8162], ["O", 0.4684, 0.765, 0.0685], ["O", 0.8643, 0.7132, 0.6359], ["O", 0.1702, 0.2813, 0.4967], ["Sr", 0.3974, 0.035, 0.3159], ["O", 0.1438, 0.8658, 0.6737], ["O", 0.9338, 0.0473, 0.4331], ["O", 0.584, 0.7022, 0.247], ["O", 0.8116, 0.9664, 0.0218], ["O", 0.5794, 0.3821, 0.8767], ["Si", 0.0707, 0.7108, 0.3967], ["Si", 0.5362, 0.3397, 0.753], ["Si", 0.4301, 0.7239, 0.9419], ["Sr", 0.7453, 0.3724, 0.4995], ["O", 0.5549, 0.9743, 0.4433], ["O", 0.2705, 0.2125, 0.1033], ["O", 0.2804, 0.0938, 0.743], ["O", 0.2945, 0.7616, 0.9237], ["O", 0.3728, 0.184, 0.4653], ["O", 0.5282, 0.7727, 0.562], ["Si", 0.883, 0.0546, 0.5561], ["Si", 0.8202, 0.0127, 0.8915], ["O", 0.4469, 0.4255, 0.6889], ["O", 0.7695, 0.1311, 0.5595], ["Si", 0.884, 0.9921, 0.1426], ["Sr", 0.8671, 0.7624, 0.9665], ["Sr", 0.051, 0.4472, 0.47], ["Sr", 0.3344, 0.8847, 0.7403], ["Sr", 0.5527, 0.1387, 0.5792], ["Sr", 0.6105, 0.6347, 0.4323], ["O", 0.506, 0.9637, 0.6546], ["O", 0.538, 0.4386, 0.1621]]}, "run_times": ["r²SCAN and HSE06 on the channel's crystal in our DFT code (8 atoms): 26 s on 16 vCPUs (Intel Xeon).", "melt, quench and vibrations of the glass with PET-MAD, 6 runs (108 atoms): 1,565 to 3,192 s each on 4 vCPUs (AMD EPYC).", "r²SCAN relaxation of the glass in our DFT code, 6 runs (108 atoms): 127 to 496 s each on 16 vCPUs (AMD EPYC, Intel Xeon).", "levels of the glass in our DFT code, once with HSE06 and twice with dielectric-dependent PBE0, 6 runs (108 atoms): 203 to 370 s each on 16 vCPUs (AMD EPYC, Intel Xeon).", "melt and quench of the insulator on the channel with PET-MAD, 10 runs (224 atoms): 616 to 2,102 s each on 16 vCPUs (AMD EPYC, Intel Xeon).", "r²SCAN relaxation of the stack in our DFT code, 10 runs (224 atoms): 123 to 232 s each on 16 vCPUs (AMD EPYC, Intel Xeon)."]}